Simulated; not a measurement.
{"formula": "BaScTe3", "space_group": "C2/m", "property": "effective masses", "method": {"name": "r²SCAN+rVV10 without spin–orbit coupling or phonons, as the bare bands' conductivity masses, averaged over each edge's carriers at 300 K", "program": "The DFT code and BoltzTraP2 26.3.1", "known_error": "In our tests against HSE06 with spin–orbit coupling, r²SCAN's mean masses were 8% off for the electrons of 12 semiconductors and 13% off for the holes of nine, which were mostly too light."}, "notes": ["A carrier's mass is the harmonic mean over directions.", "The distance to the next band is the least at one k-point, among the states within 0.1 eV of the edge.", "Spin–orbit coupling on its heavy atoms can change the masses markedly.", "Coordinates of k are in the reciprocal axes of the conventional cell.", "The remaining notes are on the crystal's structure and ground state.", "Without spin–orbit coupling, a narrow gap in r²SCAN+rVV10 of a compound of Sb, Te, Hg or Tl can be too wide as well as too narrow."], "structure": {"cell": {"a": 14.645, "b": 6.068, "c": 8.495, "beta": 106.07}, "sites": [["Ba", "4i", 0.1111, 0, 0.3436], ["Sc", "4i", 0.3444, 0, 0.0954], ["Te", "4i", 0.1479, 0, 0.9289], ["Te", "4i", 0.3512, 0, 0.4251], ["Te", "4i", 0.448, 0, 0.832]], "relaxed_in": "r²SCAN+rVV10", "starting_structure": "a calculated one from the Alexandria database"}, "values": {"electron_mass_mₑ": 0.67, "electron_masses_by_direction_mₑ": {"at 4° from c": 0.25, "along b": 4.1, "at 4° from the normal to the bc plane": 6.4}, "electron_density_of_states_mass_mₑ": 1.6, "effective_density_of_conduction_states_at_300_K_per_cm3": 5.1e+19, "conduction_bottom_at": "zone-boundary point k = (1, 0, −0.5)", "distance_to_the_next_conduction_band_eV": 0.17, "hole_mass_mₑ": 0.88, "hole_masses_by_direction_mₑ": {"along b": 0.59, "along c": 0.64, "normal to the bc plane": 7.0}, "hole_density_of_states_mass_mₑ": 2.3, "effective_density_of_valence_states_at_300_K_per_cm3": 8.5e+19, "valence_top_at": "near k = (0.1, 0.54, 0.01)", "distance_to_the_next_valence_band_eV": 0.18}, "ground_state": {"method": "r²SCAN+rVV10", "program": "dft", "energy_above_hull_meV_per_atom": 137, "magnetic_order": "none"}, "run_times": {"this_property": ["r²SCAN+rVV10 single point with band energies, 6 runs (10 atoms, 30 k-points): from 5 s (bands at 57 k-points) to 15 s (bands at 320 k-points) on 16 vCPUs (AMD EPYC), summing to 69 s.", "r²SCAN+rVV10 single point with band energies (10 atoms, 30 k-points, bands at 1 k-point): 12 s on 4 vCPUs (Intel Xeon).", "BoltzTraP2, band interpolation and Boltzmann transport (10 atoms, 4 bands, 713 irreducible k-points): 31 s on 4 vCPUs (AMD EPYC).", "Together these used 21 vCPU-minutes."]}}